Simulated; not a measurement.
{"formula": "AgIn3P2Te2", "space_group": "P-4m2", "property": "point defect", "of": {"defect": "Te vacancy"}, "method": {"name": "DD-RSH-CAM supercell at one k-point, with the atoms held where r²SCAN+rVV10 left them after a search in PBEsol, and corrected for its size", "program": "VASP 6.6.1, with our DFT code for the band gap and the permittivities, and pydefect 0.10.1 for the correction", "known_error": "Seven anion vacancies' levels were 0.2 eV from measured ones on average."}, "notes": ["Those differ slightly, which adds to the error of any difference between the runs, and can by itself fail a check.", "The remaining notes are on the crystal's structure and ground state.", "The ground state's two gaps alone don't show whether spin–orbit coupling has inverted the bands.", "r²SCAN+rVV10 puts Cu's and Ag's filled d levels too high, so such a compound's gap is typically 0.6 to 1.1 eV too narrow, and can close.", "With spin–orbit coupling a gap in r²SCAN+rVV10 is usually too narrow, unless the bands are inverted, so it needn't be nearer the real one than the gap without."], "caution": "Some of these results are doubtful; see the notes after them.", "structure": {"cell": {"a": 4.301, "c": 12.629}, "sites": [["Ag", "1a", 0, 0, 0], ["In", "1d", 0, 0, 0.5], ["In", "2f", 0.5, 0.5, 0.2755], ["P", "2g", 0, 0.5, 0.3877], ["Te", "2g", 0, 0.5, 0.8642]], "relaxed_in": "r²SCAN+rVV10", "starting_structure": "a calculated one, made by putting other elements into a structure from the Materials Project or the Crystallography Open Database and relaxing it with the learned potential PET-OMat"}, "values": {"host_band_gap_eV": 0.84, "stable_charges": [0], "transition_levels": []}, "ground_state": {"method": "r²SCAN+rVV10", "program": "our DFT code", "energy_above_hull_meV_per_atom": 25, "magnetic_order": "none"}, "notes_on_the_results": {"notes": ["Charges from +2 to −4 were calculated, in a supercell of 48 atoms whose images lie 9.6 Å apart. There, at one mean-value k-point, away from Γ, VASP relaxed 18 defect structures with PBEsol, and then, with r²SCAN+rVV10, the best at each charge that the defect held. A relaxation stops, often at its first step in the second functional, once it is predicted to gain under 4 meV more in the first or 8 meV in the second, and that gain is counted. One that runs out of steps may have up to 50 meV left. The size correction (after Kumagai and Oba) uses a static permittivity of 11.1 to 11.6 by axis, from our DFT code's perturbation theory with r²SCAN. That functional gives this crystal a direct gap of only 0.35 eV, so the permittivity is a rough one, from a coarse k-mesh that avoids the points of high symmetry.", "VASP then ran DD-RSH-CAM on three of the defect's structures and on the perfect cell, with the atoms held. Those are the states that were stable in r²SCAN or might become so, and the hybrid hasn't tested any other charge. The valence-band top is the perfect cell's highest level, moved by r²SCAN's step from its k-point to the true top, and the gap of 0.8 eV is DD-RSH-CAM's by our DFT code. These values leave out spin–orbit coupling, which narrows the ground state's gap by 0.12 eV. DD-RSH-CAM's share of exact exchange falls from 100% at short range to 10% at long range, which is the inverse of the crystal's electronic permittivity, and is half way between at 0.4 Å.", "The defect is neutral at every Fermi level, with no level found in the gap. No positive state was found to be stable in the gap. No negative state was found to be stable in the gap (though the crossing (0/−1) lies only 0.40 eV inside the conduction band).", "Counting from the valence-band top, the study from r²SCAN+rVV10's energies, in HSE06's gap of 0.7 eV, has no level in the gap.", "At a charge of 0, its 2 nearest Ag (at first 2.75 Å away) move about 0.65 Å outwards, and its 2 nearest In (at first 2.78 Å away) move about 0.45 Å inwards."]}, "run_times": {"this_property": ["Our DFT code, r²SCAN DFPT permittivity and Born charges with their ground state (8 atoms, 144 k-points, 1,125-point k-mesh for the density and further k-points of its own for the field's response): 57 s on 16 vCPUs (AMD EPYC).", "Our DFT code, RPA@r²SCAN dielectric matrix at one q-point with its ground state (8 atoms, 4 k-points, 975 empty bands, 150 eV screening cutoff): 25 s on 16 vCPUs (Intel Xeon).", "Our DFT code, DD-RSH-CAM single point, 2 runs (8 atoms, 147 k-points): 62 to 99 s each on 16 vCPUs (Intel Xeon).", "Our DFT code, DD-RSH-CAM's screened stand-in single point with band energies (8 atoms, 147 k-points, bands at 4 k-points): 2.5 min on 16 vCPUs (Intel Xeon).", "Our DFT code, r²SCAN single point, 2 runs (8 atoms): 6 s (36 k-points) and 9 s (144 k-points) on 4 vCPUs (AMD EPYC 9R45).", "Our DFT code, r²SCAN single point with band energies, 4 runs (8 atoms): from 10 s (100 k-points, bands at 3 k-points) to 29 s (100 k-points, bands at 78 k-points) on 4 vCPUs (Intel Xeon), summing to 65 s.", "Our DFT code, HSE06 single point with band energies (8 atoms, 147 k-points, bands at 4 k-points): 2.3 min on 16 vCPUs (AMD EPYC).", "Our DFT code, HSE06 single point (8 atoms, 147 k-points): 84 s on 16 vCPUs (Intel Xeon).", "Our DFT code, r²SCAN DFPT permittivity and Born charges with their ground state (8 atoms, 36 k-points): 3.2 min on 4 vCPUs (Intel Xeon 6975P-C).", "Our DFT code, r²SCAN DFPT Γ-point phonons with their ground state (8 atoms, 36 k-points): 26 min on 4 vCPUs (Intel Xeon Platinum 8375C).", "pydefect, finite-size charge corrections, 21 runs: 2 s each on 4 vCPUs, summing to 42 s.", "Its runs, timed or not, include those on the perfect crystal, and the semilocal search for the defect's structures."]}}